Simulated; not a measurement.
{"material": "A free film of polar orthorhombic (Pca2₁) ZrO2 with (111) faces, 5 layers of cations thick, at its crystal's own lattice, with 1 × (F⁻ added on the polarisation's positive face and O replaced by F on its negative one) in the cell", "series": ["A free film of a compound in the phase polar orthorhombic (Pca2₁) with (111) faces, 5 layers of cations thick, at its crystal's own lattice, with 1 × (F⁻ added on the polarisation's positive face and O replaced by F on its negative one) in the cell. What changes is the compound.", "A free film of polar orthorhombic (Pca2₁) ZrO2 with (111) faces, 5 layers of cations thick, at its crystal's own lattice. What changes is what cancels the polarisation's bound charge.", "A free film of polar orthorhombic (Pca2₁) ZrO2 with (111) faces, at its crystal's own lattice, with 1 × (F⁻ added on the polarisation's positive face and O replaced by F on its negative one) in the cell. What changes is the thickness.", "A free film of polar orthorhombic (Pca2₁) ZrO2 with (111) faces, 5 layers of cations thick, at its crystal's own lattice, with n × (F⁻ added on the polarisation's positive face and O replaced by F on its negative one) in the cell. What changes is the number n."], "method": "Plane-wave PAW DFT in VASP 6.6.1, with static nuclei and a 600 eV cutoff, on a neutral periodic film of Zr20O39F2 with 14 Å of vacuum and a dipole correction. It was cut from the crystal's r²SCAN+rVV10 structure (indexed on a cell of 5.273, 5.062 and 5.085 Å at 90.0°, 90.0° and 90.0°), with a face of 7.175 × 7.310 Å at 60.8°. Energies are on a 1×2 k-mesh that is shifted off Γ. Levels are on a 2×2 one with Γ, which can miss a band's edge, and so are HSE06's energies, as differences from r²SCAN+rVV10's. One-shot HSE06 is HSE06's energy and levels on r²SCAN+rVV10's orbitals, without self-consistency. There is no vibrational energy, substrate or electrode. The learned potential PET-MAD, with an electrostatic term of ours, relaxed 768 arrangements of a face on 1 cut of the crystal, with the inside held, and then 33 whole films. It also relaxed 1 start made from the forms that like films take at another thickness or strain, in a smaller cell or in a like compound. With steps from PET-MAD, r²SCAN+rVV10 relaxed 2 structures, and this is the lowest that keeps the phase. The others ended +0.20 eV from it. No larger cell was searched, and no other phase unless this film or a like one fell into it. Every atom was free, with no symmetry. The other functionals' values are single points on that structure and on its crystal's. By our own marks, a film keeps its phase if at most a twentieth of its middle layers' bonds break, as few are new, and as vectors they lie within 0.35 Å of the crystal's on average. A bond that moves by over 1.2 Å counts as broken.", "known_errors": ["We have no measured energy for this sort of ending.", "The crystals' ionisation energies in HSE06, one-shot or self-consistent, against 9 from photoemission on oxides and GaN: 7% off on average (our mark is 10%), and 3 are too large in size; the changes between them are 71% off (mark 50%), and 24 of 27 go the right way. This missed our marks.", "A search with twice the effort, from another seed, found a lower form, by over 0.02 J/m², in 3 of 34 films with an ending or moved ions that keep their phase. The largest gain was 0.09 J/m², or 8% of their mean surface energy.", "The records give the forms so found, but a film with no such start may have missed as much.", "In PBEsol, Quantum ESPRESSO's energies for each area differ from VASP's by 1.1% on average, in 82 of our bare films.", "On average over the 319 of our bare ZrO2 films that had both, one-shot HSE06 differs from self-consistent HSE06 by 0.2% in the energy for each area, +0.05 eV (+0.6%) in the ionisation energy and +0.12 eV (+2.4%) in the gap."], "thickness_at_the_crystal's_density_nm": 1.48, "r²SCAN+rVV10_phase": "Of the 53 bonds that its middle has as cut, it has broken 0, and it has made 0 new. As vectors they lie 0.03 Å from the crystal's. The coordination there is 6.8. So it keeps its phase.", "energies": {"about": "The film's energy over that of its crystal and the gases, for the area of its two faces, so it's their mean. The cell takes up 2 HF and gives off 1 H2O, as free molecules at 0 K.", "surface_energy_J_per_m2": {"r²SCAN+rVV10": 0.997, "r²SCAN": 0.779, "PBEsol": 0.772, "LDA": 0.955, "one-shot HSE06": 0.727, "spread_as_percent_of_the_main_value": 27}, "the_compound's_usual_phase": "monoclinic (P2₁/c)", "the_film's_energy_over_that_phase's_crystal_and_the_gases_meV_per_cation": {"r²SCAN+rVV10": 319.5, "r²SCAN": 272.6, "PBEsol": 272.7, "LDA": 313.0, "one-shot HSE06": 269.9}, "its_own_crystal's_part_of_that_meV_per_cation": {"r²SCAN+rVV10": 34.8, "r²SCAN": 50.0, "PBEsol": 52.3, "LDA": 40.1, "one-shot HSE06": 62.4}, "energy_of_the_change_from_the_bare_film_eV": {"for": "each pair of charges", "r²SCAN+rVV10": -3.382, "r²SCAN": -3.25, "PBEsol": -2.966, "LDA": -3.304, "one-shot HSE06": -2.962, "methods_agree_on_the_sign": "yes"}}, "r²SCAN+rVV10_stress": {"about": "The film's stress beyond its crystal's, as the mean of its two faces. It's positive where a face would shrink, and x is along the cell's first axis.", "surface_stress_N_per_m": {"xx": 4.32, "yy": 2.98, "xy": 0.17}}, "r²SCAN+rVV10_polarisation": {"the_crystal's_bound_charge_by_formal_charges": "0.91 e on each face of the cell (32 μC/cm²), positive on the bottom", "opposite_charge_of_the_moved_ions_e": 1, "cations'_mean_shift_against_the_anions_along_x_y_and_the_normal_A": {"in_the_crystal": [0.205, -0.115, -0.169], "in_the_film's_middle": [0.204, -0.122, -0.182]}, "about_that_shift": "The film's is the crystal's, plus the mean change in each middle cation's offset from the centre of the 8 anions that are its nearest in the unstrained crystal. ", "that_shift_in_the_middle_along_the_crystal's_as_percent_of_it": 103}, "levels_eV": {"the_top's_vacuum_over_the_bottom's": {"LDA": -0.3}, "about_the_edges": "Against the vacuum beside each face. The film's own edges are its last filled and first empty levels, wherever in the film they lie. The crystal's edges are those of the bulk, placed by the mean potential at the middle layers' cations, so they leave out surface states and confinement.", "the_film's_own_edges": {"r²SCAN+rVV10": {"top": {"ionisation_energy": 7.0, "electron_affinity": 2.73}, "bottom": {"ionisation_energy": 7.34, "electron_affinity": 3.08}, "gap": 4.26}, "one-shot HSE06": {"top": {"ionisation_energy": 7.75, "electron_affinity": 2.27}, "bottom": {"ionisation_energy": 8.1, "electron_affinity": 2.62}, "gap": 5.48}}, "the_crystal's_edges": {"r²SCAN+rVV10": {"top": {"ionisation_energy": 7.19, "electron_affinity": 2.8}, "bottom": {"ionisation_energy": 7.54, "electron_affinity": 3.15}, "gap": 4.39}, "one-shot HSE06": {"top": {"ionisation_energy": 7.93, "electron_affinity": 2.33}, "bottom": {"ionisation_energy": 8.28, "electron_affinity": 2.68}, "gap": 5.6}}, "change_in_the_crystal's_ionisation_energy_from_the_bare_film_as_the_faces'_mean": {"r²SCAN+rVV10": -0.08, "one-shot HSE06": -0.08, "methods_agree_on_the_sign": "yes"}}, "r²SCAN+rVV10_structure": {"about": "Coordinations are Hoppe's effective ones, with their weighted bond lengths. An anion's charge is Bader's, with its hydrogens'. A face's anions are those down to 1.2 Å under its outer layer of cations.", "space_group_within_0.05_A": "P1", "its_cut_leaves_two_like_faces": false, "the_crystal": {"coordination": 6.8, "bond_A": 2.148, "bader_charge_e": 2.68, "anions": ["4 O on 3 cations at 2.12 Å, -1.33 e", "4 O on 4 cations at 2.19 Å, -1.35 e"]}, "layers_of_cations_from_the_top": {"coordination": [5.8, 6.7, 6.8, 6.7, 5.8], "bond_A": [2.12, 2.147, 2.148, 2.147, 2.131], "bader_charge_e": [2.67, 2.68, 2.68, 2.68, 2.67]}, "spacings_between_them_A": [2.955, 2.971, 2.961, 2.97], "their_changes_from_the_crystal's_percent": [-0.4, 0.2, -0.2, 0.1], "each_face's_anions_and_any_foreign_ones_inside": {"top": ["1 F on 2 cations at 2.19 Å, -0.79 e", "1 O on 2 cations at 2.00 Å, -1.27 e", "4 O on 3 cations at 2.16 Å, -1.33 e", "2 O on 4 cations at 2.19 Å, -1.34 e"], "bottom": ["1 F on 1 cation at 1.98 Å, -0.75 e", "1 O on 2 cations at 2.00 Å, -1.25 e", "4 O on 3 cations at 2.18 Å, -1.33 e", "2 O on 4 cations at 2.19 Å, -1.35 e"]}, "cell_A": [[7.175, 0.0, 0.0], [3.572, 6.378, 0.0], [0.0, 0.0, 28.5]], "fractional_positions": {"F": "0.2513 0.2606 0.7553; 0.4780 0.7175 0.2447", "O": "0.7360 0.9564 0.7432; 0.3024 0.8627 0.7363; 0.7929 0.3320 0.7356; 0.1421 0.6326 0.7195; 0.6644 0.6808 0.6920; 0.1266 0.1850 0.6795; 0.5079 0.2666 0.6794; 0.9293 0.9496 0.6511; 0.3953 0.6434 0.6403; 0.9808 0.5440 0.6359; 0.4706 0.9901 0.6326; 0.7985 0.3350 0.6132; 0.3250 0.3586 0.5882; 0.7897 0.8618 0.5771; 0.1758 0.9468 0.5744; 0.5820 0.6330 0.5462; 0.0473 0.3382 0.5367; 0.6430 0.2257 0.5325; 0.1299 0.6753 0.5280; 0.4570 0.0192 0.5101; 0.9864 0.0417 0.4844; 0.4488 0.5405 0.4723; 0.8258 0.6374 0.4698; 0.2395 0.3143 0.4422; 0.7032 0.0263 0.4338; 0.3075 0.9076 0.4287; 0.7907 0.3596 0.4235; 0.1150 0.7032 0.4086; 0.6471 0.7257 0.3783; 0.1068 0.2242 0.3678; 0.4874 0.3202 0.3649; 0.8866 0.9996 0.3413; 0.3450 0.7241 0.3328; 0.9728 0.5871 0.3238; 0.4441 0.0456 0.3199; 0.7653 0.3985 0.2962; 0.3078 0.4002 0.2707; 0.0920 0.0369 0.2651; 0.7704 0.9045 0.2651", "Zr": "0.9740 0.9979 0.7181; 0.9807 0.4717 0.7097; 0.4692 0.0128 0.7094; 0.4681 0.5423 0.7090; 0.6584 0.6741 0.6121; 0.6441 0.1644 0.6108; 0.1396 0.2107 0.6063; 0.1267 0.7029 0.6024; 0.3197 0.3536 0.5086; 0.3088 0.8427 0.5048; 0.7974 0.8975 0.5027; 0.7869 0.3852 0.4985; 0.9797 0.0362 0.4052; 0.9671 0.5297 0.4008; 0.4563 0.5814 0.3981; 0.4483 0.0693 0.3950; 0.6402 0.7290 0.3000; 0.6239 0.2073 0.2966; 0.1204 0.2652 0.2966; 0.1061 0.7721 0.2890"}}, "run_times": ["a crystal's r²SCAN+rVV10 relaxation in VASP, with steps from PET-MAD, 2 runs (12 atoms): 274 to 1,361 s each on 16 vCPUs (AMD EPYC).", "a search of the faces with the learned potential PET-MAD, 5 runs (60 to 61 atoms): 288 to 628 s each on 16 vCPUs (AMD EPYC, Intel Xeon).", "a film's r²SCAN+rVV10 relaxation in VASP, with steps from PET-MAD, 5 runs (60 to 61 atoms): 636 to 2,165 s each on 16 vCPUs (AMD EPYC, Intel Xeon).", "relaxations with the learned potential PET-MAD, 3 runs (60 to 61 atoms): 45 to 103 s each on 8 vCPUs (AMD EPYC, Intel Xeon).", "a film's single points in VASP, in r²SCAN+rVV10, r²SCAN, PBEsol and the LDA, with Bader's charges by critic2, 2 runs (60 to 61 atoms): 2,099 to 2,123 s each on 16 vCPUs (AMD EPYC, Intel Xeon).", "a film's one-shot HSE06 single point in VASP, after one in r²SCAN+rVV10, 2 runs (60 to 61 atoms): 1,203 to 1,613 s each on 16 vCPUs (AMD EPYC, Intel Xeon).", "a crystal's single points in VASP, in r²SCAN+rVV10, r²SCAN, PBEsol and the LDA, with Bader's charges by critic2 (12 atoms): 209 s on 8 vCPUs (Intel Xeon).", "a crystal's one-shot HSE06 single point in VASP, after one in r²SCAN+rVV10, 3 runs (12 atoms): 171 to 297 s each on 8 vCPUs (AMD EPYC).", "a crystal's single points in VASP, in r²SCAN+rVV10, r²SCAN, PBEsol and the LDA, with Bader's charges by critic2, 2 runs (12 atoms): 179 to 240 s each on 16 vCPUs (AMD EPYC).", "a molecule's r²SCAN+rVV10 relaxation in VASP, and its single points in the other functionals, 2 runs (2 to 3 atoms): 457 to 496 s each on 16 vCPUs (AMD EPYC)."]}